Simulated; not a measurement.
{"formula": "Sr2Bi2O2Te3", "space_group": "C2/m", "property": "lattice thermal conductivity", "of": {"temperature_K": 300}, "method": {"name": "the phonons' Boltzmann equation with three-phonon, four-phonon and isotope scattering, and wave-like tunnelling between branches, on forces from r²SCAN+rVV10", "program": "The DFT code, phono3py 4.13 and FourPhonon 1.3, with our own scripts for the force constants", "known_error": "In our test of r²SCAN near 300 K on 44 crystals that are bonded in three dimensions, it lay typically 13% above single crystals' measured values and 50% above polycrystals', and one in ten was off by a factor of 2."}, "notes": ["The crystal is taken as perfectly ordered, and any mixing of its elements on one kind of site, as in a solid solution, would usually lower the conductivity, and greatly if their masses differ widely.", "The conductivity is a mean over directions, for the perfect lattice as it is at 0 K, whether or not that survives to this temperature.", "The force constants were fitted to the forces in 158 randomly displaced supercells, with Born charges found by perturbation theory with r²SCAN.", "The strongest bonds set the cubic forces' share, which says little of a loosely held atom.", "The carriers' medians are weighted by the heat that each mode carries, and that of the free path needn't be the product of the other two. These medians follow whichever modes still carry the heat, so more scattering can raise them.", "The carriers' speed along a direction is only its part that way, and the figures that name no direction are of the mean.", "Branches are counted from the lowest at each wavevector.", "The phonons' mesh has 1,050 wavevectors, and a listed mode's share of the heat is that of all its equivalent wavevectors together. The modes nearest Γ also stand for the longer waves that the mesh misses, so their shares, and those of the lowest frequencies, depend on the mesh.", "Tunnelling between branches is in the conductivity, and is left out of the shares of the heat and of the medians.", "An element's sites are numbered in the order in which the structure lists them.", "Wavevectors q are in the reciprocal axes of the conventional cell.", "The vibrations are calculated without spin–orbit coupling, which can shift them with such heavy atoms.", "The remaining notes are on the crystal's structure and ground state.", "Without spin–orbit coupling, the gap in r²SCAN+rVV10 of a compound of Pb, Bi or Po can be far wider than the real one, as it is in PbTe and Bi₂Te₃.", "With spin–orbit coupling a gap in r²SCAN+rVV10 is usually too narrow, so it needn't be nearer the real one than the gap without."], "values": {"conductivity_W_per_m_K": 1.6, "conductivity_by_axis_W_per_m_K": {"a": 0.9, "b": 2.5, "c": 1.1}, "principal_conductivities_W_per_m_K": [0.83, 1.4, 2.5], "isotopically_pure_conductivity_W_per_m_K": 1.6, "conductivity_in_100_nm_grains_W_per_m_K": 1.3, "conductivity_by_axis_within_one_100_nm_grain_W_per_m_K": {"a": 0.68, "b": 2.0, "c": 0.82}, "frequency_below_which_heat_is_carried_in_100_nm_grains_cm-1": {"50%": 45, "90%": 149}, "percent_of_heat_by_the_lowest_three_branches_in_100_nm_grains": 53, "lattice_thermal_diffusivity_mm2_per_s": 1.1, "isochoric_heat_capacity_MJ_per_m3_K": 1.39, "heat_carriers": {"median_free_path_nm": 13, "median_speed_km_per_s": 1.5, "median_lifetime_ps": 9.3, "percent_of_heat_capacity_that_carries_half_the_heat": 2.3}, "heat_carriers_along_the_best_direction": {"median_speed_km_per_s": 1.2, "median_lifetime_ps": 6.8, "percent_of_heat_capacity_that_carries_half_the_heat": 2.8}, "heat_carriers_along_the_worst_direction": {"median_speed_km_per_s": 0.92, "median_lifetime_ps": 15, "percent_of_heat_capacity_that_carries_half_the_heat": 0.53}, "frequency_below_which_heat_is_carried_cm-1": {"50%": 36, "90%": 120}, "percent_of_heat_by_frequency_cm-1": {"0 to 50": 62, "50 to 100": 24, "100 to 150": 6, "150 to 200": 1, "200 to 250": 0, "250 to 300": 0, "300 to 350": 3, "over 350": 4}, "percent_of_heat_by_branch": {"1": 18, "2": 22, "3": 22, "4": 3, "5": 3, "6": 2, "7 to 27": 30}, "modes_that_carry_the_most_heat": [{"branch": 3, "at": "q = (0, 1/15, 0)", "equivalent_wavevectors": 2, "frequency_cm-1": 17, "speed_km_per_s": 3.2, "lifetime_ps": 62, "percent_of_heat": 2.5}, {"branch": 3, "at": "q = (1/5, 0, 0)", "equivalent_wavevectors": 2, "frequency_cm-1": 18, "speed_km_per_s": 3.4, "lifetime_ps": 40, "percent_of_heat": 1.8}, {"branch": 2, "at": "q = (1/5, 1/15, 0)", "equivalent_wavevectors": 4, "frequency_cm-1": 15, "speed_km_per_s": 1.9, "lifetime_ps": 71, "percent_of_heat": 1.7}, {"branch": 2, "at": "q = (1/5, 0, 0)", "equivalent_wavevectors": 2, "frequency_cm-1": 9, "speed_km_per_s": 1.6, "lifetime_ps": 140, "percent_of_heat": 1.5}, {"branch": 3, "at": "q = (1/5, 1/15, −1/7)", "equivalent_wavevectors": 4, "frequency_cm-1": 22, "speed_km_per_s": 2.7, "lifetime_ps": 27, "percent_of_heat": 1.4}, {"branch": 2, "at": "q = (0, 1/15, 1/7)", "equivalent_wavevectors": 4, "frequency_cm-1": 16, "speed_km_per_s": 2.0, "lifetime_ps": 46, "percent_of_heat": 1.2}, {"branch": 3, "at": "q = (1/5, 0, −1/7)", "equivalent_wavevectors": 2, "frequency_cm-1": 16, "speed_km_per_s": 3.0, "lifetime_ps": 32, "percent_of_heat": 1.1}, {"branch": 3, "at": "q = (0, 1/15, 1/7)", "equivalent_wavevectors": 4, "frequency_cm-1": 24, "speed_km_per_s": 2.9, "lifetime_ps": 19, "percent_of_heat": 1.1}], "heat_capacity_weighted_anharmonic_linewidth_percent_of_frequency": 1.9, "cubic_forces_at_classical_thermal_displacements_percent_of_harmonic": 20, "four_phonon_percent_of_heat_carrying_phonons_scattering": 11, "tunnelling_percent_of_conductivity": 7}, "structure": {"cell": {"a": 14.221, "b": 4.276, "c": 9.644, "beta": 121.12}, "sites": [["Sr", "4i", 0.1212, 0, 0.4098], ["Bi", "4i", 0.3101, 0, 0.8599], ["O", "4i", 0.3119, 0, 0.6419], ["Te", "2a", 0, 0, 0], ["Te", "4i", 0.3726, 0, 0.2793]], "relaxed_in": "r²SCAN+rVV10", "starting_structure": "a calculated one, made by putting other elements into a structure from the Materials Project or the Crystallography Open Database and relaxing it with the learned potential PET-OMat"}, "ground_state": {"method": "r²SCAN+rVV10", "program": "dft", "energy_above_hull_meV_per_atom": 0, "magnetic_order": "none"}, "notes_on_the_results": {"notes": ["The direction of the lowest principal value lies 20° from a.", "The conductivity would be 14% higher without four-phonon scattering, and 1% lower in the relaxation-time approximation.", "Our own correction for the longest sound waves, which phono3py's mesh samples poorly, gives 9% of the conductivity.", "The grains' walls are taken to scatter every phonon. The conductivity in grains includes 0.11 W/(m K) of tunnelling, which was calculated again with the walls' scattering added to the modes' widths. The values by axis within one grain include tunnelling.", "Tunnelling isn't calculated again for the mean values without four-phonon scattering and with one isotope of each element, but is held at 0.11 W/(m K).", "By the fitted force constants, the lowest optical mode at Γ is 50 cm⁻¹, with 70% of its kinetic energy on Te (38% on Te2 and 32% on Te1) and 26% on Sr; and the lowest mode of the waves that double the cell, at q = (1, 0, 1/2), is 21 cm⁻¹, moving the atoms mostly along b, with 44% of its kinetic energy on Te (30% on Te2 and 14% on Te1), 35% on Bi and 18% on Sr. Under 40 cm⁻¹ the fit can be off by tens of cm⁻¹, and can hide a weak instability. A mode can be low because its atoms are heavy, so these shares needn't show which atom is held most loosely.", "A separate calculation of its harmonic spectrum, by frozen waves, found no imaginary mode at its own wavevectors."]}, "run_times": {"this_property": ["Drawing of randomly displaced supercells: 1 s on 4 vCPUs (AMD EPYC).", "r²SCAN+rVV10 single point, 134 runs: from 9 s (36 atoms, 6 k-points) to 37 s (45 atoms, 18 k-points) on 16 vCPUs, summing to 31 min.", "r²SCAN+rVV10 single point, 28 runs (27 atoms): from 12 s (8 k-points) to 23 s (2×2×2 k-mesh) on 4 vCPUs (AMD EPYC), summing to 8.7 min.", "r²SCAN DFPT permittivity and Born charges with their ground state (9 atoms, 108 k-points, 240-point k-mesh for the density and further k-points of its own for the field's response): 2.6 min on 16 vCPUs (AMD EPYC).", "phono3py and FourPhonon, phonon Boltzmann transport with three-phonon scattering and randomly sampled four-phonon processes, after a fit of force constants to given forces (9 atoms, 1,050 three-phonon q-points): 4.2 min on 16 vCPUs (AMD EPYC).", "Together these used 11 vCPU-hours."]}}